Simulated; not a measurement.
{"formula": "VO2", "space_group": "C2/m", "property": "quasiparticle band gap", "method": {"name": "G₀W₀ from HSE06, without phonons or spin–orbit coupling, but for the values that name the coupling", "program": "VASP 6.6.1", "known_error": "In our tests on 15 magnetic insulators of 3d metals, G₀W₀ from HSE06 was within 0.45 eV of the measured gap, mostly an optical one, in five of divalent manganese, and 0.8 to 1.8 eV too wide in the others, but in one more, which r²SCAN leaves nearly without a gap, it was 1.1 eV too narrow."}, "notes": ["The d orbitals of V are filled as in the ground state, but neither HSE06 nor G₀W₀ has a U.", "The least direct gap is taken within one spin.", "HSE06 can hold up moments and open a false gap in a compound that is really a metal, as many with one d electron or a mixed valence are.", "VASP gives the quasiparticle levels, in the ground state's magnetic order, and our own scripts extrapolate them in k-points and basis and interpolate them between k-points.", "Coordinates of k are in the reciprocal axes of the conventional cell.", "The remaining notes are on the crystal's structure and ground state.", "A crystal with this formula and space group has been made, but this one began from another, predicted structure, and needn't have the same arrangement of atoms.", "r²SCAN+U can choose the wrong magnetic order, or give one to a crystal that really has none.", "A U can give moments to a compound with one d electron that really has none, as it does the metal SrVO₃, and VO₂, whose ions really pair."], "caution": "The crystal's structure or ground state is in some doubt; see the notes after the results.", "structure": {"cell": {"a": 10.151, "b": 3.831, "c": 3.633, "beta": 109.94}, "sites": [["V", "4i", 0.1346, 0, 0.3434], ["O", "4i", 0.0869, 0, 0.8354], ["O", "4i", 0.3286, 0, 0.5717]], "relaxed_in": "r²SCAN+U (U = 1 eV on V)", "starting_structure": "a calculated one from the Alexandria database"}, "values": {"band_gap_eV": 2.14, "gap_type": "indirect", "valence_top_at": "zone-boundary point k = (1, 0, −0.5)", "conduction_bottom_at": "near k = (1, 0.1, 0)", "least_direct_gap_eV": 2.66, "least_direct_gap_at": "near k = (0.65, 0, −0.33)", "numerical_error_eV": 0.14, "band_gap_with_spin_orbit_eV": 2.14, "band_gap_in_HSE06_eV": 2.02, "distance_between_the_two_spins'_valence_tops_eV": 2.01, "distance_between_the_two_spins'_conduction_bottoms_eV": 0.37, "quasiparticle_weight_at_valence_top": 0.74, "quasiparticle_weight_at_conduction_bottom": 0.74}, "measured": ["Measured on VO2 (monoclinic M1, P21/c): band gap 0.7 eV (approximate, insulating phase below 68 C).", "Measured on VO2 (monoclinic): band gap 0.6 eV (semiconducting phase, approximate value).", "Measured on VO2 (P21/c): band gap 0.7 eV (300 K)."], "ground_state": {"method": "r²SCAN+U", "program": "our DFT code", "energy_above_hull_meV_per_atom": 18, "band_gap_eV": 0.53, "magnetic_order": "ferromagnetic"}, "notes_on_the_results": {"notes": ["Both edges belong to the majority spin.", "The valence top of the majority spin lies 2.01 eV above the other spin's, and the conduction bottom of the majority spin lies 0.37 eV below the other spin's. The two bottoms lie 0.72 eV apart in r²SCAN+U and 0.50 eV apart in HSE06.", "By their charge within the atoms' spheres, at the nearest k-points that were calculated, the states at the top are 55% V d and 29% O p, and those at the bottom 72% V d and 12% O p. Those at the other spin's bottom are 73% V d. In these runs HSE06's own gap is 2.02 eV. The electrons' permittivity ε∞, in the RPA on HSE06's orbitals, is 4.8 on the finest mesh. The quasiparticles' weights Z are 0.74 at the top and 0.74 at the bottom.", "Convergence: meshes of 9 and 32 k-points, with the screening and the empty bands cut off at 100 eV, put the two edge states 2.08 eV apart. Extrapolating the mesh changes that by −0.01 eV, and extrapolating the basis by +0.07 eV. These steps are numerical, and only their sum is G₀W₀'s gap. The basis's effect was found by G₀W₀ from r²SCAN+U on a coarse mesh, with cutoffs of up to 400 eV, and carried to these states by a fit on their orbitals. The gap's numerical error is about ±0.14 eV, mostly from the basis. The error of the conduction bottoms' distance is about ±0.12 eV.", "With spin–orbit coupling and the spins along c, the gap is 2.14 eV and the two spins' conduction bottoms lie 0.37 eV apart. The shifts are those of like states in self-consistent r²SCAN+U, at the edges' k-points and others near them in energy. That run has a U of 4 eV, starts from the collinear filling of the d orbitals, and tries no other.", "The remaining notes are on the crystal's structure and ground state.", "The crystal lies 18 meV per atom above another structure of this formula, one from our own calculations in space group P2_1/c.", "Another structure of this formula, a measured one (COD 3000344) in space group P2_1/c, lies 9 meV per atom below the crystal.", "The gap depends on the magnetic order: on the k-points of the final runs in r²SCAN+U, an order with opposed spins at +10.1 meV per V has a gap about 0.5 eV wider than the given order's."]}, "run_times": {"this_property": ["Our DFT code, r²SCAN+U single point with band energies (6 atoms, 576 k-points, bands at 7 k-points, spin-polarised): 16 s on 4 vCPUs (AMD EPYC)."]}}